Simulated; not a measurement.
{"formula": "Na4Ag", "space_group": "I4_1/a", "property": "relaxed structure and formation energy", "method": {"name": "r²SCAN", "program": "dft", "known_error": "On alloys and other crystals with few anions or none in our tests, it missed measured formation enthalpies by 0.05 eV per atom and volumes by 1.5% on average."}, "notes": ["A learned potential took the relaxation's first steps, and DFT finished it. No distortion of lower symmetry was looked for, except any that an order of spins or orbitals brings, so the crystal may be unstable against one.", "The hull is built from a list of measured and predicted phases of these elements, in the same method. Most of those were relaxed by a learned potential and then loosely by DFT, which in a few left the potential's cell as it was.", "In our tests the cohesive energies of 22 transition metals missed by 0.4 eV per atom on average, and a compound carries its elements' errors in proportion.", "The states at the Fermi level are averaged over about 0.1 eV.", "The formation energy is relative to bcc Na and fcc Ag."], "structure": {"origin_choice": 2, "cell": {"a": 6.634, "c": 14.642}, "sites": [["Na", "16f", 0.1476, 0.0162, 0.2959], ["Ag", "4a", 0, 0.25, 0.125]], "relaxed_in": "r²SCAN", "before_relaxation": {"source": "a calculated one from the Alexandria database", "space_group": "I4_1/a", "origin_choice": 2, "cell": {"a": 6.589, "c": 14.903}, "sites": [["Na", "16f", 0.1412, 0.013, 0.2961], ["Ag", "4a", 0, 0.25, 0.125]]}}, "values": {"formation_energy_eV_per_atom": 0.046, "energy_above_hull_meV_per_atom": 68, "cohesive_energy_eV_per_atom": 1.39, "band_gap_eV": 0.0, "states_at_fermi_level_per_eV_per_atom": 0.37, "unenhanced_sommerfeld_coefficient_mJ_per_K2_per_mol_of_atoms": 0.88, "density_g_per_cm3": 2.06, "volume_Å3_per_atom": 32.22, "magnetic_order": "none", "dimensions_of_bonding": 3, "is_polar": false, "nearest_neighbours_Å": {"Na–Ag": 3.04}, "neighbours": {"Na": "2 Ag at 3.04 and 3.10 Å (107° apart) and 8 Na at 3.58 to 3.79 Å", "Ag": "8 Na (4 at 3.04 and 4 at 3.10 Å) [triangular dodecahedron]"}, "lowest_mixture_of_other_formulas": [{"formula": "Na", "share_of_atoms": 0.7}, {"formula": "NaAg2", "space_group": "Fd-3m", "share_of_atoms": 0.3, "formation_energy_eV_per_atom": -0.074, "structure_is_from": "the Materials Project"}], "energy_above_that_mixture_meV_per_atom": 68}, "notes_on_the_results": {"notes": ["Another structure of this formula, one from Alexandria in space group Ibam, lies 38 meV per atom below the crystal. That structure has a formation energy of 0.008 eV per atom and 31.4 Å³ per atom, and is listed with 10 atoms in its primitive cell. On its own mesh of k-points, that structure's gap is zero in r²SCAN.", "No moments survive from a start with parallel spins."]}, "run_times": {"relaxation_and_ground_state": ["The learned potential PET-MAD, first guess at the structure, which DFT may not use (10 atoms): 14 s on 4 vCPUs (AMD EPYC).", "r²SCAN single point, 4 runs (10 atoms): from 9 s (128 k-points, light settings) to 39 s (128 k-points, spin-polarised, light settings) on 4 vCPUs, summing to 85 s.", "r²SCAN relaxation (10 atoms, 128 k-points, 4 steps): 13 s on 16 vCPUs (AMD EPYC).", "r²SCAN single point with band energies (10 atoms, 144 k-points, bands at 97 k-points): 20 s on 16 vCPUs (Intel Xeon).", "Together these used 15 vCPU-minutes."]}}